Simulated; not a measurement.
{"formula": "Zr2Ni6Cu", "space_group": "C2/m", "property": "optical response and colour of a metal", "method": {"name": "r²SCAN", "program": "dft", "known_error": "In our tests on 21 metals, its reflectance near 633 nm missed the measured one by 4 percentage points in the median, but by 19 to 28 in copper, TiN and AuAl₂, and in an earlier test by 38 in VN."}, "notes": ["The spectrum is that of independent particles, without local fields or spin–orbit coupling. The free electrons' damping isn't calculated, but taken as 0.1 eV. The transitions between bands are smeared by 0.1 eV, and their lifetimes, which would smooth peaks and dips, are left out.", "A reflectance is a flat surface's at normal incidence, and the colour is that of its mirror reflection in daylight. They and ε are means over polarisations. The film is free-standing and has that mean ε, and the sunlight is AM1.5G. The sphere is far smaller than the wavelength, and a value for a range is a mean over photon energy.", "The lowest plasmon is taken as the first energy at which ε₁ rises through zero with an ε₂ under 2, or under 5 if that zero is sharp. The strongest peak of energy loss can lie far higher. Over 8 eV ε₁ often grazes zero, so the plasmon can be many eV wide, and another zero could have counted. Its energy hasn't been tested against measurement."], "structure": {"cell": {"a": 4.686, "b": 8.147, "c": 6.268, "beta": 105.99}, "sites": [["Zr", "4i", 0.391, 0, 0.7243], ["Ni", "4e", 0.25, 0.25, 0], ["Ni", "8j", 0.1253, 0.1676, 0.3441], ["Cu", "2a", 0, 0, 0]], "relaxed_in": "r²SCAN", "starting_structure": "a calculated one, made by putting other elements into a structure from the Materials Project or the Crystallography Open Database and relaxing it with the learned potential PET-OMat"}, "values": {"unscreened_plasma_energy_of_free_electrons_eV": 3.16, "least_unscreened_plasma_energy_over_polarisations_eV": 2.89, "polarisation_of_plasmon_and_onset": "in the direction in which the crystal conducts best", "lowest_plasmon_eV": 14.24, "interband_onset_eV": null, "reflectance_percent": {"450 nm": 55, "550 nm": 57, "633 nm": 63, "650 nm": 64}, "permittivity_at_633_nm": {"ε1": -7.5, "ε2": 23}, "interband_ε2": {"0.5 eV": 101, "0.75 eV": 69, "1 eV": 53, "1.25 eV": 45, "1.5 eV": 36, "2 eV": 22, "3 eV": 17, "5 eV": 8.5}, "plasmonic_quality_−ε1/ε2_at_633_nm": 0.33, "colour_CIELAB": {"L*": 81, "a*": 3, "b*": 3, "C*": 4}, "sunlight_absorbed_by_an_opaque_piece_percent": 36, "daylight_through_a_10_nm_film_percent": 22, "width_of_hyperbolic_range_eV": 0.0, "absorption_of_a_small_sphere_in_water_um2_per_um3": {"400 to 700 nm": 14, "700 to 1350 nm": 3.5}, "mean_interband_ε2_from_800_to_2500_nm": 57}, "ground_state": {"method": "r²SCAN", "program": "dft", "energy_above_hull_meV_per_atom": 29, "magnetic_order": "none"}, "notes_on_the_results": {"notes": ["The free electrons' plasma energy is 3.16 eV (3.6 at 30° from c, 3.0 along b and 2.9 at 14° from a). The plasmon is given for light polarised in the direction in which the crystal conducts best. That polarisation's ε₁ first rises through zero at 8.18 eV, but with an ε₂ of 2.4 that is too damped to count as a plasmon. With such a loss a zero counts only if its width is under a fifth of its energy, and this one's width is 4.44 eV. The lowest zero that is sharp, or has little loss, is the plasmon at 14.24 eV.", "For light polarised in the direction in which the crystal conducts best, the ε₂ of the transitions between bands is already over 1 at 0.3 eV, the lowest energy that is looked at, so no onset is given. A clear window, in which it stays under 1 just above the plasmon, is looked for only where the plasmon lies under 5 eV.", "At 633 nm, depending on the polarisation, the reflectance runs from 62 to 64%, a contrast of 2 points.", "The absorption of a small sphere of it in water has no strong, clear peak between 0.5 and 5 eV, but rises to 63 μm² per μm³ by 5 eV. The sphere's plasmon needs ε₁ near −3.5 and a small ε₂.", "From 0.50 eV to 1.57 eV, ε₁ is negative for one polarisation and positive for another. But to count as hyperbolic it has to be larger in size than ε₂ in both, and no such range is 0.05 eV wide. Within that stretch it comes nearest at 1.00 eV, where ε is −20 + 55i perpendicular to the ab plane and 8.6 + 51i along b."]}, "run_times": {"this_property": ["r²SCAN single point with independent-particle optics (9 atoms, 567 k-points, 154 bands, k·p interpolation between the k-points): 3.5 min on 4 vCPUs (AMD EPYC)."]}}